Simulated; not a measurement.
{"film": "amorphous Zn₂SiO₄", "guest": "Mn", "method": "Plane-wave PAW DFT in our DFT code, at Γ, in fixed periodic cells with one added atom of the guest. Many starts were proposed by a learned potential, and r²SCAN found every structure here, with a cutoff of 330 eV, coarse grids and a held total spin. Energies are single points at those structures, with a free spin and the program's search for lower electronic states, in r²SCAN, r²SCAN+rVV10 and PBEsol at 570 eV, and in HSE06 and DD-PBE0 at 510 eV. (The cutoffs are smooth, and the program's warnings quote their upper ends, 10% higher.) Another method may prefer another site, spin or path than r²SCAN's. DD-PBE0 is PBE0 with 1/ε∞ of exact exchange, here 0.32. A full shell with a wide gap was tested for a magnetic state only in r²SCAN. There is no spin–orbit coupling, and no thermal or zero-point term. A cell's highest filled and lowest empty Kohn–Sham levels are given where they lie at the guest, shifted for its images, which can put them outside the gap.", "cells": "The film is modelled by 5 periodic cells, with no surface, which were chosen from 8 for a low energy and a wide gap. They were quenched from the melt, with springs to keep hot anions from pairing: 5 by the learned potential NEP89, under 1 GPa, at a median of about 8 K/ps. The learned potential PET-MAD-S 1.6 then annealed each briefly and kept whichever of 320 or more local disturbances lowered it, and r²SCAN+rVV10 relaxed it to zero stress. This record uses 2 of them.", "check_against_measurements": "We found no measured energy of solution or charge level to check these against. Ten ions' bonds in silica, two silicate glasses and As₂Se₃ were a mean of 3.7% from those in X-ray absorption, and mostly too long, which missed our mark of 3%. The measured ions have compensating charges nearby, which these lack, and six are in a glass of another composition.", "known_errors": "Cells scatter by a median 0.14 eV, and in 10 trials another seed's first search moved the stablest energy by a mean of 0.15 eV (each about 6% of a typical one), and at worst by 0.65 eV. In cells four times as large, 9 energies at charge +1 moved by a mean of 0.02 eV (about 1%), 16 at +2 by 0.10 eV (2%), and 10 at higher charges by 0.25 eV (5%), and at worst by 0.53 eV. About a tenth of charged sites have a potential that is centred away from the guest, and can be further off. VASP's r²SCAN, at the same structures, differed from 21 energies of solution by a mean of 0.04 eV (1.5%). A search twice as hard found a site over 0.1 eV lower for 16 of 81 charges, and ended that much higher for 3. Real films have rarer and deeper sites, and other defects, than a few small cells do, and their density may differ.", "film_alone": {"atoms_in_a_cell": {"O": 64, "Si": 16, "Zn": 32}, "density_g_per_cm3": 4.56, "r²SCAN_permittivity_at_Γ_as_a_median_of_three_cells": {"static": 9.92, "optical": 3.15}, "gap_at_Γ_eV": {"r²SCAN": 2.85, "r²SCAN+rVV10": 2.79, "PBEsol": 2.27, "HSE06": 4.15, "DD-PBE0": 5.62}}, "definitions": "An energy of solution is that of moving one atom from its own crystal (Mn started in its antiferromagnetic tetragonal (γ) form, which in r²SCAN and r²SCAN+rVV10 slides to bcc, relaxed in each semilocal method on a dense mesh), or from the vacuum, to the lowest site found in a cell. Any electrons go to or from the middle of that method's gap. A real contact sets another Fermi level, and each eV higher adds the charge × 1 eV, so a negative energy needn't mean that the metal dissolves. A charge is the whole cell's, and needn't be the guest's oxidation state. Its images are corrected by Kumagai and Oba's scheme. Charges from 0 to +4 were tried. A learned potential relaxed over 100 starts in a cell, in its voids and its bonds, and at each charge r²SCAN relaxed the lowest few and some others. In cell 1 r²SCAN also started from low sites found there for Ni, Ag and Pt. In cell 2 r²SCAN also started from low sites found there for Ir, Pt and W. The guest replaces no atom, so a slow reaction with the film could end lower. A charge has values only if r²SCAN leaves no loose electron, hole or spin in the film in at least half of the cells, though the film's own bonds may take up or give a pair of electrons. A level under 0 or over the gap lies in a band. Two of the film's atoms count as bonded up to 0.33 Å over their covalent radii's sum, unless both are Si, Ge, B or P and they share two or more N, O or C neighbours. A bond is listed as broken or made only if their distance also changes by over 0.5 Å, and a metal's contacts with metals, Si or Ge aren't listed.", "stablest_charge_at_mid-gap": {"r²SCAN": "+2", "r²SCAN+rVV10": "+2", "PBEsol": "+3", "HSE06": "+2", "DD-PBE0": "+2"}, "its_mean_energy_of_solution_eV": {"from_its_crystal": {"r²SCAN": -2.68, "r²SCAN+rVV10": -2.85, "PBEsol": -1.68}, "from_the_free_atom": {"r²SCAN": -5.9, "r²SCAN+rVV10": -6.31, "PBEsol": -6.23, "HSE06": -5.94, "DD-PBE0": -6.21}}, "references'_moments_μB": {"the_free_atom": 5.0, "an_atom_of_its_crystal": {"r²SCAN": 3.7, "r²SCAN+rVV10": 3.7, "PBEsol": 0.9}}, "mean_charge_levels_over_the_valence_edge_eV": {"r²SCAN": {"+4/+3": 0.22, "+3/+2": 0.98, "+2/0": 2.41}, "r²SCAN+rVV10": {"+4/+3": 0.23, "+3/+2": 0.98, "+2/0": 2.4}, "PBEsol": {"+4/+3": 0.43, "+3/+2": 1.23, "+2/0": 2.07}, "HSE06": {"+4/+3": 0.54, "+3/+2": 1.56, "+2/0": 3.42}, "DD-PBE0": {"+4/+3": 1.1, "+3/+2": 2.22, "+2/0": 4.28}}, "methods_agree_on": {"the_stablest_charge": false, "the_sign_from_its_crystal": true, "the_sign_from_the_free_atom": true}, "by_charge": {"0": {"mean_from_its_crystal_eV": {"r²SCAN": -0.71, "r²SCAN+rVV10": -0.83, "PBEsol": 0.28}, "mean_from_the_free_atom_eV": {"r²SCAN": -3.93, "r²SCAN+rVV10": -4.28, "PBEsol": -4.27, "HSE06": -3.25, "DD-PBE0": -3.28}, "r²SCAN_lowest_sites": {"cell 1": {"from_its_crystal_eV": -0.39, "film's_bonds_changed": {"broken": {"Zn–O": 11}, "made": {"Zn–O": 7}}, "neighbours_Å": "O 1.96, O 2.13, O 2.16, O 2.22, O 2.38, O 2.45", "guest's_Bader_charge_e": 1.55, "cell's_moment_μB": 5.0, "guest's_Hirshfeld_moment_μB": 4.55, "highest_filled_level": {"over_the_film's_valence_edge_eV": 1.49, "share_on_the_guest": 0.64}, "atoms_within_3.6_Å_of_the_guest_xyz": "O -0.53 0.24 -1.87; O -1.93 -0.53 0.72; O 0.30 0.34 2.12; O 0.90 -1.99 -0.43; O -0.83 2.15 0.60; O 1.91 1.53 0.08; Zn -1.81 1.00 1.91; Zn 0.96 2.28 1.73; Zn 2.30 -2.04 1.04; Zn 1.05 -2.03 -2.34; Si -3.14 -0.90 -0.27; Si -0.86 -0.20 -3.36; Si 0.11 -3.47 -0.32; Si 3.39 0.91 0.25; Si -1.15 3.31 -0.48; Si -0.05 -0.39 3.52; O 3.45 -0.67 0.52"}, "cell 2": {"from_its_crystal_eV": -1.03, "film's_bonds_changed": {"broken": {"Zn–O": 46}, "made": {"Zn–O": 35}}, "neighbours_Å": "O 2.06, O 2.08, O 2.12, O 2.17, O 2.21", "guest's_Bader_charge_e": 1.55, "cell's_moment_μB": 5.0, "guest's_Hirshfeld_moment_μB": 4.55, "highest_filled_level": {"over_the_film's_valence_edge_eV": 1.38, "share_on_the_guest": 0.68}, "atoms_within_3.6_Å_of_the_guest_xyz": "O 0.40 0.98 1.76; O -2.04 0.04 0.42; O 0.24 1.46 -1.52; O -0.56 -1.96 -0.75; O 1.97 -0.37 -0.93; Zn -1.91 -1.35 1.82; Zn 2.09 1.70 -1.24; O 0.01 -1.88 2.30; Zn 1.19 -1.23 -2.73; Si -0.83 2.61 -1.94; Zn -1.30 1.71 2.62; Si -3.38 0.01 -0.52; Si 0.30 -3.32 -0.92; Si 1.39 0.87 3.06; Zn -1.86 -1.95 -2.21; O -1.39 3.27 -0.57"}}}, "+2": {"mean_from_its_crystal_eV": {"r²SCAN": -2.68, "r²SCAN+rVV10": -2.85, "PBEsol": -1.58}, "mean_from_the_free_atom_eV": {"r²SCAN": -5.9, "r²SCAN+rVV10": -6.31, "PBEsol": -6.14, "HSE06": -5.94, "DD-PBE0": -6.21}, "r²SCAN_lowest_sites": {"cell 1": {"from_its_crystal_eV": -2.14, "charge_correction_in_that_eV": 0.55, "film's_bonds_changed": {"broken": {"Zn–O": 9}, "made": {"Zn–O": 8}}, "neighbours_Å": "O 2.12, O 2.17, O 2.26, O 2.31, O 2.52", "guest's_Bader_charge_e": 1.57, "cell's_moment_μB": 5.0, "guest's_Hirshfeld_moment_μB": 4.65, "highest_filled_level": {"over_the_film's_valence_edge_eV": -0.43, "share_on_the_guest": 0.53}, "atoms_within_3.6_Å_of_the_guest_xyz": "O -0.99 0.07 -1.87; O 1.31 1.39 -1.04; O -2.00 0.32 1.01; O -0.05 -1.22 1.95; O 0.67 -2.41 -0.30; O 2.48 -0.85 0.63; Si 2.25 -1.97 -0.53; Si -1.92 1.87 1.50; O -0.59 1.88 2.42; Si -1.78 -1.29 -2.30; O -1.75 2.80 0.18; Zn 1.99 -1.16 2.48; O 2.40 -1.36 -2.00; Zn -0.92 0.03 3.31; Zn -1.95 2.17 -1.88; Zn 2.66 0.53 -2.34; Si 1.41 2.92 -1.54; Si -1.08 -2.43 2.43"}, "cell 2": {"from_its_crystal_eV": -3.22, "charge_correction_in_that_eV": 0.29, "film's_bonds_changed": {"broken": {"Zn–O": 32}, "made": {"Zn–O": 26}}, "neighbours_Å": "O 2.02, O 2.09, O 2.10, O 2.21, O 2.28", "guest's_Bader_charge_e": 1.55, "cell's_moment_μB": 5.0, "guest's_Hirshfeld_moment_μB": 4.55, "highest_filled_level": {"over_the_film's_valence_edge_eV": 1.17, "share_on_the_guest": 0.66}, "atoms_within_3.6_Å_of_the_guest_xyz": "O 0.54 -0.29 -1.92; O -0.73 1.95 0.15; O 1.00 -1.78 0.51; O -1.99 -0.93 0.26; O -0.57 -0.06 2.21; Si -2.10 -0.55 1.84; O 2.53 1.06 1.15; Zn 0.70 -1.57 2.43; Zn -1.09 -0.32 -2.93; Si 0.11 3.13 -0.58; Si 0.59 -3.30 0.13; Si 1.92 -0.38 -2.77; O 0.56 2.71 -2.09; Zn -2.36 2.32 1.18; Zn 3.54 -0.05 -0.08"}}}, "+3": {"mean_from_its_crystal_eV": {"r²SCAN": -2.24, "r²SCAN+rVV10": -2.43, "PBEsol": -1.68}, "mean_from_the_free_atom_eV": {"r²SCAN": -5.46, "r²SCAN+rVV10": -5.89, "PBEsol": -6.23, "HSE06": -5.42, "DD-PBE0": -5.62}, "r²SCAN_lowest_sites": {"cell 1": {"from_its_crystal_eV": -1.68, "charge_correction_in_that_eV": 1.21, "film's_bonds_changed": {"broken": {"Zn–O": 11}, "made": {"Zn–O": 7}}, "neighbours_Å": "O 1.83, O 1.88, O 1.89, O 1.97, O 2.25", "guest's_Bader_charge_e": 1.82, "cell's_moment_μB": 4.0, "guest's_Hirshfeld_moment_μB": 3.62, "lowest_empty_level": {"over_the_film's_valence_edge_eV": 1.68, "share_on_the_guest": 0.58}, "atoms_within_3.6_Å_of_the_guest_xyz": "O 0.56 -1.73 -0.25; O 0.83 0.43 1.63; O -1.02 0.05 -1.59; O -0.56 1.88 -0.11; O -1.65 -0.08 1.52; Si -1.60 1.57 -1.35; Si -0.52 0.40 2.64; O 2.14 -0.32 -2.02; Zn 0.97 3.06 -0.14; Si 0.35 -3.30 0.01; Zn 2.71 0.05 1.93; Zn -2.86 1.43 1.23; Zn -0.98 -0.98 -3.19; O -3.14 1.40 -0.83"}, "cell 2": {"from_its_crystal_eV": -2.79, "charge_correction_in_that_eV": 0.96, "film's_bonds_changed": {"broken": {"Zn–O": 33}, "made": {"Zn–O": 26}}, "neighbours_Å": "O 1.90, O 1.91, O 1.96, O 2.01, O 2.21", "guest's_Bader_charge_e": 1.86, "cell's_moment_μB": 4.0, "guest's_Hirshfeld_moment_μB": 3.69, "highest_filled_level": {"over_the_film's_valence_edge_eV": -0.86, "share_on_the_guest": 0.28}, "lowest_empty_level": {"over_the_film's_valence_edge_eV": 0.98, "share_on_the_guest": 0.59}, "atoms_within_3.6_Å_of_the_guest_xyz": "O 0.45 -0.17 -1.84; O 0.82 -1.69 0.38; O -0.67 1.84 -0.04; O -0.56 0.00 1.93; O -2.02 -0.89 0.09; Si -2.14 -0.52 1.67; O 2.42 1.09 1.00; Zn 0.62 -1.56 2.43; Si 0.13 3.10 -0.74; Zn -1.14 -0.28 -3.00; Si 0.48 -3.25 -0.02; Si 1.83 -0.32 -2.76; Zn -2.36 2.34 1.03; Zn 3.56 0.01 -0.16; O 0.56 2.73 -2.26"}}}, "+4": {"mean_from_its_crystal_eV": {"r²SCAN": -1.04, "r²SCAN+rVV10": -1.27, "PBEsol": -0.97}, "mean_from_the_free_atom_eV": {"r²SCAN": -4.26, "r²SCAN+rVV10": -4.72, "PBEsol": -5.52, "HSE06": -3.89, "DD-PBE0": -3.91}, "r²SCAN_lowest_sites": {"cell 1": {"from_its_crystal_eV": 0.21, "charge_correction_in_that_eV": 2.22, "film's_bonds_changed": {"broken": {"Zn–O": 12}, "made": {"Zn–O": 7}}, "neighbours_Å": "O 1.77, O 1.84, O 1.86, O 1.86, O 1.93", "guest's_Bader_charge_e": 1.99, "cell's_moment_μB": 3.0, "guest's_Hirshfeld_moment_μB": 2.73, "lowest_empty_level": {"over_the_film's_valence_edge_eV": -0.26, "share_on_the_guest": 0.54}, "atoms_within_3.6_Å_of_the_guest_xyz": "O 0.54 -1.67 -0.21; O -1.34 -0.04 1.26; O -0.94 0.03 -1.61; O 1.01 0.49 1.49; O -0.42 1.87 -0.21; Si -0.30 0.44 2.55; Si -1.50 1.58 -1.43; O 2.19 -0.33 -2.07; Zn 1.10 3.09 -0.23; Si 0.44 -3.28 -0.05; Zn -2.78 1.41 1.16; Zn 2.88 0.07 1.84; O -3.02 1.42 -0.88; Zn -0.86 -0.98 -3.26"}, "cell 2": {"from_its_crystal_eV": -2.29, "charge_correction_in_that_eV": 1.73, "film's_bonds_changed": {"broken": {"Zn–O": 33}, "made": {"Zn–O": 29}}, "neighbours_Å": "O 1.82, O 1.89, O 1.90, O 1.95, O 1.97, O 1.99", "guest's_Bader_charge_e": 2.06, "cell's_moment_μB": 3.0, "guest's_Hirshfeld_moment_μB": 2.74, "lowest_empty_level": {"over_the_film's_valence_edge_eV": 0.72, "share_on_the_guest": 0.58}, "atoms_within_3.6_Å_of_the_guest_xyz": "O 1.60 0.70 0.51; O 0.69 -1.72 0.38; O 0.44 -0.18 -1.84; O -0.68 1.82 -0.15; O -0.57 0.03 1.89; O -1.86 -0.70 -0.04; Si -2.14 -0.46 1.57; Zn 0.63 -1.53 2.49; Si 2.23 0.84 2.05; Si 0.23 3.03 -0.81; Si 0.42 -3.26 -0.09; Zn -1.09 -0.26 -3.10; Si 1.83 -0.28 -2.76; Zn -2.38 2.34 0.86; O 2.29 -0.64 2.66"}}}}, "charges_with_no_value": {"+1": "In r²SCAN an electron lies in the film, away from the guest, in most or all of the cells."}, "doubts": ["Some of these results are doubtful; see the notes after them."], "notes_on_the_results": {"doubts": ["At charge 0 in cell 2, the charge may only just stay at the guest, as it didn't in the search's first look, which can have been at another site."]}, "run_times": ["the guest's starting places, by geometry alone, 2 runs: 6 s each on 4 vCPUs (AMD EPYC 9755).", "relaxations with a learned potential, and not DFT, 20 runs (113 atoms): 6 to 27 s each on one shared H100.", "relaxations at each charge, in r²SCAN at the searches' cutoff, in our DFT code, 2 runs (113 atoms): 220 to 230 s each on one H100.", "relaxations at each charge, in r²SCAN at the searches' cutoff, in our DFT code, 11 runs (113 atoms): 713 to 2,150 s each on 4 vCPUs (AMD EPYC 9755).", "relaxations of the film with the guest taken out, in r²SCAN at the searches' cutoff, in our DFT code, 7 runs (112 atoms): 148 to 706 s each on 4 vCPUs (AMD EPYC 9755).", "single points in r²SCAN, with the search for lower states, in our DFT code, 7 runs (112 atoms): 96 to 242 s each on 8 vCPUs (AMD EPYC 9755).", "single points in r²SCAN, then r²SCAN+rVV10, then PBEsol, with the search for lower states, in our DFT code, 10 runs (112 to 113 atoms): 65 to 606 s each on 8 vCPUs (AMD EPYC, AMD EPYC 9755).", "single points in HSE06, then DD-PBE0, with the search for lower states, in our DFT code, 2 runs (112 atoms): 13 to 15 s each on one H200.", "single points in HSE06, then DD-PBE0, with the search for lower states, in our DFT code, 8 runs (113 atoms): 26 to 38 s each on one H100.", "the free atom in r²SCAN, in our DFT code (1 atoms): 28 s on 8 vCPUs (AMD EPYC).", "the free atom in r²SCAN+rVV10, in our DFT code (1 atoms): 37 s on 8 vCPUs (AMD EPYC).", "the free atom in PBEsol, in our DFT code (1 atoms): 21 s on 8 vCPUs (AMD EPYC).", "the free atom in HSE06, in our DFT code (1 atoms): 31 s on 8 vCPUs (AMD EPYC).", "the free atom in DD-PBE0, in our DFT code (1 atoms): 57 s on 8 vCPUs (AMD EPYC 9755).", "the guest's own crystal, relaxed in r²SCAN, in our DFT code (2 atoms): 22 s on 8 vCPUs (AMD EPYC).", "the guest's own crystal, relaxed in r²SCAN+rVV10, in our DFT code (2 atoms): 30 s on 8 vCPUs (AMD EPYC).", "the guest's own crystal, relaxed in PBEsol, in our DFT code (2 atoms): 14 s on 8 vCPUs (AMD EPYC)."]}